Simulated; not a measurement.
{"formula": "TlHoGeBr6", "space_group": "P312", "property": "refractive index and optical absorption", "method": {"name": "r²SCAN+rVV10 by independent particles, moved to HSE06's gap, without excitons, local fields, phonons or spin–orbit coupling", "program": "our DFT code", "known_error": "We have no test with 4f electrons held in the core, and in our tests on 54 other crystals with direct gaps over 1.2 eV, it missed the refractive index measured below the gap by 3% on average."}, "notes": ["The 4f electrons of Ho are held in the core, so every transition from or to them is missing, and the real crystal can absorb light below these onsets.", "The onsets share the error of HSE06's gap. In our tests on ten halides of Tl or Pb, HSE06 without spin–orbit coupling missed the measured gap by 0.3 eV on average, either way.", "In our tests on five halides of Tl or Pb, HSE06's gap with the coupling was 0.4 to 1.0 eV narrower than the measured one.", "Coordinates of k are in the reciprocal axes of the conventional cell.", "The remaining notes are on the crystal's structure and ground state.", "Ho is calculated as trivalent, with its 4f electrons held in the core, so their moment and levels are left out. Its PAW file is pslibrary's, regenerated with an added f projector that was set by agreement with VASP.", "The gap in r²SCAN+rVV10 is usually too narrow, but the 4f levels that are left out, above all Pr's and Tb's, can really lie inside a wide gap, and make the real one narrower still.", "With spin–orbit coupling a gap in r²SCAN+rVV10 is usually too narrow, so it needn't be nearer the real one than the gap without.", "The ground state's values with spin–orbit coupling are our DFT code's without it, plus the changes that VASP finds in r²SCAN, since our DFT code can't add it with our PAW files that hold 4f electrons in the core."], "caution": "Some of these results are doubtful; see the notes after them.", "values": {"refractive_index_at_long_wavelengths": 2.07, "electronic_permittivity": 4.29, "refractive_index_at_589_nm": 2.16, "refractive_index_at_589_nm_by_polarisation": {"across c": 2.18, "along c": 2.14}, "birefringence_at_long_wavelengths": 0.03, "birefringence_at_589_nm": 0.038, "abbe_number": 16, "onset_of_direct_absorption_at_1_per_μm_eV": 4.19, "onset_above_band_gap_eV": 0.24, "onset_of_direct_absorption_at_10_per_μm_eV": 4.21, "direct_absorption_at_589_nm_per_μm": 0, "efficiency_of_an_ideal_solar_cell_0.5_μm_thick_by_direct_absorption_percent": 0.0}, "structure": {"cell": {"a": 7.21, "c": 6.89}, "sites": [["Tl", "1a", 0, 0, 0], ["Ho", "1d", "1/3", "2/3", 0.5], ["Ge", "1f", "2/3", "1/3", 0.5], ["Br", "6l", 0.0018, 0.3734, 0.2666]], "relaxed_in": "r²SCAN+rVV10", "starting_structure": "a calculated one from the Alexandria database"}, "ground_state": {"method": "r²SCAN+rVV10", "program": "our DFT code", "energy_above_hull_meV_per_atom": 28, "magnetic_order_without_4f_moments": "none"}, "notes_on_the_results": {"notes": ["Every transition is moved up by 0.51 eV, which makes the least direct gap 4.19 eV, as in HSE06. The band gap in HSE06 is 3.94 eV, and without phonons nothing is absorbed between the two.", "The transition across r²SCAN+rVV10's least direct gap, at a point near k = (0.54, −0.26, 0.18), is allowed: its Kane energy 2|p|²/m is 1.89 eV, as a mean over polarisations (2.6 across c and 0.44 along c).", "Up to 11 eV, the mean ε₂, smoothed by 0.1 eV, has peaks of 7.8 at 4.6 eV and 7.7 at 5.8 eV.", "Spin–orbit coupling, which is left out, narrows the least direct gap by an estimated 0.24 eV, and may move the onsets by as much.", "The remaining notes are on the crystal's structure and ground state.", "The ground state's band edges weren't searched for again with spin–orbit coupling, so its gap with that may be too wide."]}, "run_times": {"this_property": ["Our DFT code, HSE06 single point with band energies (9 atoms, 3×3×3 k-mesh, bands at 6 k-points): 82 s on 16 vCPUs (Intel Xeon).", "Our DFT code, r²SCAN+rVV10 single point with independent-particle optics (9 atoms, 4×4×4 k-mesh, 99 bands, k·p interpolation between the k-points): 49 s on 4 vCPUs (Intel Xeon).", "Our DFT code, r²SCAN+rVV10 single point with independent-particle optics (9 atoms, 4×4×4 k-mesh, 1 k-point for the optics, 31 empty bands): 32 s on 4 vCPUs (Intel Xeon).", "Together these used 27 vCPU-minutes."]}}